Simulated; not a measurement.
{"series": "Capture at the levels of Ag_Ge in rutile GeO₂", "what_changes": "the charge", "about": "These values are gathered from the members' own records, and the series may have further members that aren't given here. A pair of members is compared in the methods that have both. The methods disagree on it if two put it in opposite orders, each by more than any stated margin, and it's otherwise too close to tell if one is within that margin. Signs are counted likewise. A percentage is null where the mean size is within the margin. Agreement between methods doesn't show that they're right.", "quantities": [{"quantity": "the level above the valence band, in eV", "methods_and_checks": ["DFT, in supercells of 120 to 224 sites, with the screened hybrid HSE06, r²SCAN with 1/ε∞ of exact exchange (DD-r²SCAN), the middle-range hybrid HISS and plain r²SCAN. Each has its own band edges and its own curves, along the line between the two charges' minima. A small v is a vacancy. HSE06's levels passed their lab check, missing 55 measured ones, mostly in Si, Ge and GaN, by 0.13 eV on average (10% of the gap), while HISS's and r²SCAN's failed it. HSE06's differences within a host missed by 0.14 eV, nearly their own mean size, its only three in oxides were about 0.4 eV too shallow, and no gate oxide or silicon nitride was checked."], "members": [{"member": "(+1/0)", "note": "Its own record has further notes.", "HSE06": 0.79, "DD-r²SCAN": 1.19, "HISS": 1.12}, {"member": "(0/-1)", "HSE06": 1.46, "DD-r²SCAN": 1.79, "HISS": 1.76, "r²SCAN": 0.88}, {"member": "(-1/-2)", "HSE06": 3.05, "DD-r²SCAN": 3.6, "HISS": 3.46, "r²SCAN": 2.43}]}, {"quantity": "the mean of the two charges' relaxation energies, in eV", "methods_and_checks": ["DFT, in supercells of 120 to 224 sites, with the screened hybrid HSE06, r²SCAN with 1/ε∞ of exact exchange (DD-r²SCAN), the middle-range hybrid HISS and plain r²SCAN. Each has its own band edges and its own curves, along the line between the two charges' minima. A small v is a vacancy. These missed their lab check: 20 in HSE06, mostly in GaN, were too large by 0.17 eV on average (53% of their mean), as an offset and not a factor, though changes within a host were good to 28%."], "members": [{"member": "(+1/0)", "note": "Its own record has further notes.", "HSE06": 0.9, "DD-r²SCAN": 0.94, "r²SCAN": 0.75}, {"member": "(0/-1)", "HSE06": 0.93, "HISS": 1.03, "r²SCAN": 0.79}, {"member": "(-1/-2)", "HSE06": 0.91, "DD-r²SCAN": 0.97, "r²SCAN": 0.8}]}, {"quantity": "the classical barrier to capturing an electron, in eV, where the level is in the gap and the curves give one under 2.5", "methods_and_checks": ["DFT, in supercells of 120 to 224 sites, with the screened hybrid HSE06, r²SCAN with 1/ε∞ of exact exchange (DD-r²SCAN), the middle-range hybrid HISS and plain r²SCAN. Each has its own band edges and its own curves, along the line between the two charges' minima. A small v is a vacancy. These missed their lab check: half of 16 in HSE06 were 0.12 to 2.3 eV where the measured activation energy is under 0.09, so a high one doesn't show that the real capture is slow."], "members": [{"member": "(+1/0)", "note": "Its own record has further notes. HSE06's, DD-r²SCAN's, HISS's and r²SCAN's rest on an extended curve."}, {"member": "(0/-1)"}, {"member": "(-1/-2)", "note": "DD-r²SCAN's and HISS's rest on an extended curve.", "HSE06": 0.01, "DD-r²SCAN": 0.07, "HISS": 0.07}]}, {"quantity": "the classical barrier to capturing a hole, in eV, where the level is in the gap and the curves give one under 2.5", "methods_and_checks": ["DFT, in supercells of 120 to 224 sites, with the screened hybrid HSE06, r²SCAN with 1/ε∞ of exact exchange (DD-r²SCAN), the middle-range hybrid HISS and plain r²SCAN. Each has its own band edges and its own curves, along the line between the two charges' minima. A small v is a vacancy. These missed their lab check: half of 16 in HSE06 were 0.12 to 2.3 eV where the measured activation energy is under 0.09, so a high one doesn't show that the real capture is slow."], "members": [{"member": "(+1/0)", "note": "Its own record has further notes.", "HSE06": 0.0, "DD-r²SCAN": 0.03, "HISS": 0.01, "r²SCAN": 0.09}, {"member": "(0/-1)", "note": "HSE06's, DD-r²SCAN's, HISS's and r²SCAN's rest on an extended curve.", "r²SCAN": 0.01}, {"member": "(-1/-2)"}]}]}